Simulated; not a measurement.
{"formula": "YS", "space_group": "Fm-3m", "property": "sound speeds, the Debye temperature, and rough estimates of the thermal conductivity", "method": {"name": "Christoffel's equation for sound, starting from the crystal as relaxed in r²SCAN", "program": "VASP 6.6.1", "run_in": "r²SCAN", "by_quantity": ["Debye temperature, longitudinal speed of sound, transverse speed of sound: r²SCAN, from the elastic constants"], "in_general": "The elastic constants, from strained cells in the ground state's own method, give the speeds and the Debye temperature. Cahill's model gives the conductivity of a glass, and Slack's formula a rough one for the crystal, with no scattering calculated and the anharmonicity guessed from Poisson's ratio. In our test on 51 measured crystals, with r²SCAN's elastic constants, Slack's was typically off by a factor of 2.6, either way. The ground state's own program gives the stresses. Our own scripts fit the elastic constants to them, and apply the published formulas."}, "values": {"longitudinal_sound_speed_of_a_polycrystal_in_km/s": 5.87, "shear_sound_speed_of_a_polycrystal_in_km/s": 3.18, "Debye_mean_of_the_sound_speeds_in_km/s": 3.36, "highest_sound_speed_in_any_direction_in_km/s": 7.13, "lowest_sound_speed_in_any_direction_in_km/s": 2.35, "acoustic_impedance_of_a_polycrystal_in_MRayl": 28.0, "Debye_temperature_from_the_elastic_constants_in_K": 362, "least_lattice_thermal_conductivity_at_300_K_by_Cahill's_model_in_W/(m_K)": 0.8, "lattice_thermal_conductivity_at_300_K_by_Slack's_formula_in_W/(m_K)": null}, "structure": {"cell": {"a": 5.527}, "sites": [["Y", "4a", 0, 0, 0], ["S", "4b", 0.5, 0.5, 0.5]], "relaxed_in": "r²SCAN", "starting_structure": "a measured one from the Crystallography Open Database"}, "notes_on_the_results": {"notes": ["Sound, from the elastic constants by VASP's r²SCAN: in a polycrystal 5.87 km/s lengthwise and 3.18 in shear, from a bulk modulus of 100 GPa, a shear modulus of 48.0 GPa and a density of 4.76 g/cm³. Its acoustic impedance is 28.0 MRayl.", "The three waves' speeds in km/s are 7.13, 2.35 and 2.35 along a. Over all directions they range from 2.35 to 7.13.", "Debye temperature: 362 K, from a mean speed of 3.36 km/s, which is over the single crystal's directions and weights the slowest waves most.", "Cahill's model gives 0.80 W/(m K) at 300 K for the conductivity that its lattice would have as a glass, which is roughly the least that it could have.", "In r²SCAN it is a metal, whose electrons carry and scatter heat, so Slack's estimate is left out."]}, "run_times": {"this_calculation": ["The learned potential PET-OMat, finite-difference Hessian to precondition DFT's relaxation, 2 runs (2 atoms): 1 s each on 4 vCPUs (AMD EPYC).", "VASP, r²SCAN relaxation in a fixed cell for the elastic constants, 2 runs (2 atoms, 21×21×21 k-mesh, 1 step): 2.2 to 3.5 min each on 16 vCPUs (AMD EPYC).", "Together these used 92 vCPU-minutes."]}}